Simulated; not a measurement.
{"material": "3 layers of BN, stacked as Ab Ca Ab", "series": ["3 layers of BN: the stacking changes", "BN in alternating (ABA) stacking: the number of layers changes"], "method": "Plane-wave PAW DFT in VASP, with static nuclei and a dipole correction, for a free-standing stack. It's relaxed in r²SCAN+rVV10 at 550 eV and 15×15 k-points, and again in each of rev-vdW-DF2, optB86b-vdW and LDA, on that method's own lattice. The lattice is the lone layer's. HSE06-D3(BJ) gives single points on the r²SCAN+rVV10 structures, at 450 eV and 12×12 k-points. Levels are generalised Kohn–Sham ones, on the mesh and the lines of symmetry, or for HSE06 on its mesh and at the main method's edges and valleys. Spin–orbit coupling is left out unless it's named, and starts with spin were tried in r²SCAN+rVV10. Each layer's type of structure is assumed, and it may never have been made in that form. The stacking is chosen, and keeps its threefold symmetry. It needn't be the lowest. The FFT grids are set by hand, so that compared runs share them, and VASP warns wherever one is under its accurate size.", "definitions": "A stacking's letters are its planes' sites from the bottom, with capitals for the anions and a space between layers. Two layers are parallel if the sites run the same way from the first plane of each to its second. The binding energy is against the layers alone on the same lattice, per area of one interface, and a spacing is between the facing planes of atoms. The potential's step is the electrostatic potential in the vacuum above less that below, and so is positive where the dipole points up. An electron's vacuum level is that much higher below than above. The polarisation is the dipole per area, which is ε₀ times the step. The moved electrons are those that cross the middle of a gap as the layers are put together.", "known_errors": ["Against measurements, r²SCAN+rVV10's mean absolute error, as a share of their mean, is 16% for the steps of BN's and four dichalcogenides' parallel stacks of 2 to 6 layers (chiefly Wang et al., arXiv:2108.07659, and Cao et al., arXiv:2407.20303; 14 values, mostly too low; 18% in changes between like cases, with 13 of 16 the right way; mark met); 0.3% for hexagonal layers' lattice constants, against their bulk crystals' (11 values, mostly too high; 2.2% in changes between like cases, with 53 of 53 the right way; mark met); 1.6% for the distances between layers' middles, against their bulk crystals' (13 values, mostly too high; 3.4% in changes between like cases, with 67 of 67 the right way; mark met). The marks are our own, and were set beforehand.", "r²SCAN+rVV10's steps are 10% off measured ones in bilayers and 20% in thicker stacks, for BN and dichalcogenides. It puts MoS₂'s above those of WS₂, MoSe₂ and WSe₂, where the one study of all four puts it lowest.", "The LDA has no long-range dispersion. Its binding energies in an early sample of bilayers differ from r²SCAN+rVV10's by 34% (144 cases, mostly below, and 50% at worst).", "Band edges and gaps weren't checked against measurements. These methods' gaps, HSE06's included, are usually under a free layer's quasiparticle gap."], "layers": [{"layer": "BN", "structure": "a flat honeycomb", "r²SCAN+rVV10": {"own_lattice_constant_A": 2.498, "strain_percent": 0.0, "size_of_its_own_step_V": 0.0}}], "each_layer_against_the_one_below": ["parallel", "parallel"], "lattice_constant_A": {"r²SCAN+rVV10": 2.498, "rev-vdW-DF2": 2.509, "optB86b-vdW": 2.51, "LDA": 2.489}, "binding_energy_meV_per_A2": {"r²SCAN+rVV10": 20.77, "LDA": 10.33}, "spacings_from_the_bottom_A": {"r²SCAN+rVV10": [3.278, 3.278], "rev-vdW-DF2": [3.27, 3.27], "optB86b-vdW": [3.256, 3.256], "LDA": [3.224, 3.224]}, "potential's_step_mV": {"r²SCAN+rVV10": 0.0, "rev-vdW-DF2": 0.0, "optB86b-vdW": 0.0, "LDA": 0.0, "HSE06-D3(BJ)": 0.0}, "methods_agree_on_its_sign": "too small to tell", "polarisation_pC_per_m": {"r²SCAN+rVV10": 0.0, "rev-vdW-DF2": 0.0, "optB86b-vdW": 0.0, "LDA": 0.0, "HSE06-D3(BJ)": 0.0}, "rise_of_the_mean_potential_at_the_atoms_from_each_layer_to_the_next_mV": {"r²SCAN+rVV10": [-91.6, 91.6], "rev-vdW-DF2": [-104.2, 104.2], "rev-vdW-DF2 with spin–orbit coupling": [-104.2, 104.2], "optB86b-vdW": [-113.6, 113.6], "LDA": [-126.4, 126.4], "HSE06": [-88.2, 88.2]}, "electrons_moved_up_across_each_gap_1e12_per_cm2": {"r²SCAN+rVV10": [2.97, -2.97]}, "gap_eV": {"r²SCAN+rVV10": 5.028, "rev-vdW-DF2": 4.399, "rev-vdW-DF2 with spin–orbit coupling": 4.399, "optB86b-vdW": 4.411, "LDA": 4.277, "HSE06": 5.754}, "valence_and_conduction_edges_against_the_vacuum_above_eV": {"r²SCAN+rVV10": [-6.013, -0.984], "rev-vdW-DF2": [-5.948, -1.548], "rev-vdW-DF2 with spin–orbit coupling": [-5.948, -1.548], "optB86b-vdW": [-5.911, -1.501], "LDA": [-6.031, -1.754], "HSE06": [-6.549, -0.795]}, "their_places": {"r²SCAN+rVV10": ["0.95 of the way from Γ to K, with 12%, 77% and 12% on the layers from the bottom", "M, with 28%, 44% and 28% on the layers from the bottom"], "rev-vdW-DF2 with spin–orbit coupling": ["0.95 of the way from Γ to K, with 10%, 79% and 10% on the layers from the bottom", "M, with 29%, 42% and 29% on the layers from the bottom"], "HSE06": ["0.95 of the way from Γ to K, with 13%, 74% and 13% on the layers from the bottom", "M, with 28%, 44% and 28% on the layers from the bottom"]}, "r²SCAN+rVV10_structure": {"cell_A": [[2.1632, -1.2489, 0.0], [2.1632, 1.2489, 0.0], [0.0, 0.0, 21.0]], "fractional_positions": {"N": "0.0000 0.0000 0.3439; 0.6667 0.6667 0.5000; 0.0000 0.0000 0.6561", "B": "0.3333 0.3333 0.3439; 0.0000 0.0000 0.5000; 0.3333 0.3333 0.6561"}}, "run_times": ["r²SCAN+rVV10 relaxation in VASP, 4 runs (2 to 6 atoms): 38 to 208 s each on 8 vCPUs (AMD EPYC, Intel Xeon).", "r²SCAN+rVV10 single point and bands in VASP (6 atoms): 63 s on 16 vCPUs (AMD EPYC).", "rev-vdW-DF2 relaxation in VASP, 3 runs (2 to 6 atoms): 44 to 138 s each on 8 vCPUs (AMD EPYC, Intel Xeon).", "rev-vdW-DF2 single point and bands in VASP (6 atoms): 51 s on 16 vCPUs (Intel Xeon).", "rev-vdW-DF2 single point and bands with spin–orbit coupling in VASP (6 atoms): 183 s on 32 vCPUs (AMD EPYC).", "optB86b-vdW relaxation in VASP, 3 runs (2 to 6 atoms): 42 to 137 s each on 8 vCPUs (AMD EPYC).", "optB86b-vdW single point and bands in VASP (6 atoms): 76 s on 16 vCPUs (AMD EPYC).", "LDA relaxation in VASP, 3 runs (2 to 6 atoms): 11 to 68 s each on 8 vCPUs (AMD EPYC, Intel Xeon).", "LDA single point and bands in VASP (6 atoms): 58 s on 16 vCPUs (AMD EPYC).", "r²SCAN+rVV10 single points with spin in VASP (6 atoms): 396 s on 8 vCPUs (AMD EPYC).", "r²SCAN+rVV10 single points of the layers, together and alone, in VASP (6 atoms): 154 s on 8 vCPUs (AMD EPYC).", "HSE06-D3(BJ) single point in VASP (6 atoms): 163 s on 32 vCPUs (AMD EPYC)."]}